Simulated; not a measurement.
{"formula": "Tc3Se4Cl", "space_group": "P-1", "property": "spin–orbit splittings at the band edges", "method": {"name": "r²SCAN with spin–orbit coupling", "program": "dft", "known_error": "In our tests on 11 semiconductors with no atom heavier than tellurium, r²SCAN's split-off energies were typically 5% under the measured ones (in Carrier and Wei, arXiv:cond-mat/0403409), while its gaps are usually too narrow, and its spin splittings have had only one test against measurement (Sakano et al., arXiv:1205.3005)."}, "notes": ["The bands, and so the gap, were made self-consistent with spin–orbit coupling, with no atom moved.", "The crystal has an inversion, which with time reversal keeps every level twofold, so no band's spins are split.", "Coordinates of k are in the reciprocal axes of the conventional cell."], "caution": "Some of these results are doubtful; see the notes after them.", "values": {"r²SCAN_gap_without_the_coupling_eV": 0.74, "r²SCAN_gap_with_the_coupling_eV": 0.68, "valence_top_at": "Γ", "conduction_bottom_at": "near k = (0, 0.06, −0.21)", "valence_spin_splitting_meV": 0, "valence_spin_splitting_coefficient_α_eV_Å": 0, "conduction_spin_splitting_meV": 0, "conduction_spin_splitting_coefficient_α_eV_Å": 0}, "structure": {"cell": {"a": 6.595, "b": 6.636, "c": 8.755, "alpha": 76.71, "beta": 69.88, "gamma": 86.34}, "sites": [["Tc", "2i", 0.1074, 0.247, 0.4631], ["Tc", "2i", 0.1596, 0.6285, 0.2812], ["Tc", "2i", 0.2237, 0.5382, 0.5701], ["Se", "2i", 0.0444, 0.3394, 0.1893], ["Se", "2i", 0.1678, 0.1747, 0.7368], ["Se", "2i", 0.2814, 0.8987, 0.3928], ["Se", "2i", 0.4747, 0.4104, 0.3124], ["Cl", "2i", 0.3594, 0.7915, 0.0047]], "relaxed_in": "r²SCAN+rVV10", "starting_structure": "a guess, made by putting other elements into another crystal's structure, and relaxing or resizing it with learned potentials"}, "ground_state": {"method": "r²SCAN+rVV10", "program": "dft", "energy_above_hull_meV_per_atom": 0, "magnetic_order": "none"}, "notes_on_the_results": {"notes": ["Without the coupling, the valence edge at Γ has three levels within 408 meV. With it, the second pair of levels there lies 198 meV lower than the first, and the third 565 meV lower. The closest fit to one threefold level has a split-off energy of 346 meV. That doesn't count as a value, since levels so far apart may be unrelated, and fit by chance.", "Without the coupling, the conduction edge isn't a threefold level that lies clear of the other bands, so it gets no split-off energy.", "The remaining notes are on the crystal's structure and ground state.", "At its size, the gap in r²SCAN+rVV10 is typically 20 to 40% too narrow, by our tests, and can be under half the real one."]}, "run_times": {"this_property": ["r²SCAN single point (16 atoms, 36 k-points): 20 s on 4 vCPUs (Intel Xeon).", "r²SCAN single point (16 atoms, 120 k-points): 21 s on 16 vCPUs (Intel Xeon).", "r²SCAN single point with band energies, 2 runs (16 atoms, 75 k-points): 12 s (bands at 8 k-points) and 37 s (bands at 196 k-points) on 16 vCPUs (Intel Xeon).", "r²SCAN+SOC single point with band energies (16 atoms, 48 k-points, with a search for the band edges over many further k-points): 50 s on 16 vCPUs (Intel Xeon).", "Together these used 33 vCPU-minutes."]}}